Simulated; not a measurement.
{"formula": "Hf4Fe3Pd", "space_group": "Pmmm", "property": "magnetic ground state among collinear orders", "method": {"name": "r²SCAN", "program": "dft", "known_error": "On metals of V to Ni other than oxides and halides in our tests, it told rightly whether a magnet has a net moment or is an antiferromagnet in 82 of 96, made strong magnets' net moments 14% too large on average, and gave moments to 13 of 22 that have no magnetic order. Its competing phases and elements may have used any of our builds. Put on one zero, their energies agreed within 0.13 meV per atom in nine of ten, but about one magnetic run in fifty ended in another state."}, "notes": ["The moments are spins alone, and a site's is that within a sphere whose radius is about 0.4 of its atom's shortest bond.", "A label such as Hf1 counts that element's sites, in the structure's order.", "The values with spin–orbit coupling rest on a further run, with no atom moved and the spins started along c. All the others leave it out.", "The polarisation is averaged over about 0.1 eV.", "Moments that are too large can reverse the polarisation's sign, as they do in iron.", "r²SCAN puts the magnetic metals Cr, Fe and Co too low in energy beside many of their compounds, so one that has been made can seem unstable, most of all where that element is among its competing phases.", "In our tests r²SCAN made most magnetic metals' net moments too large, a few by over half. A weak moment can be several times too large, and even a large one may not be real."], "caution": "Some of these results are doubtful; see the notes after them.", "structure": {"cell": {"a": 3.201, "b": 4.558, "c": 8.972}, "sites": [["Hf", "1a", 0, 0, 0], ["Hf", "1c", 0, 0, 0.5], ["Hf", "2r", 0, 0.5, 0.2365], ["Fe", "1f", 0.5, 0.5, 0], ["Fe", "2s", 0.5, 0, 0.2524], ["Pd", "1h", 0.5, 0.5, 0.5]], "relaxed_in": "r²SCAN", "starting_structure": "a calculated one from the Alexandria database"}, "values": {"magnetic_order": "ferromagnetic", "kind_of_order_is_decided_in_this_method": true, "net_moment_μB_per_formula_unit": 1.92, "magnetisation_T": 0.17, "site_moments_μB": {"Hf1": -0.36, "Hf2": -0.23, "Hf3": -0.28, "Fe1": 1.41, "Fe2": 1.51, "Pd": 0.07}, "spin_polarisation_at_fermi_level_percent": 20, "with_spin_orbit": {"sizes_of_spin_moments_μB": {"Hf": {"from": 0.23, "to": 0.36}, "Fe": {"from": 1.47, "to": 1.59}}, "net_spin_moment_μB_per_formula_unit": 2.14}, "without_it_on_the_same_k_points": {"sizes_of_spin_moments_μB": {"Hf": {"from": 0.23, "to": 0.36}, "Fe": {"from": 1.46, "to": 1.57}}, "net_spin_moment_μB_per_formula_unit": 2.08}, "list_of_orders": [{"order": "parallel spins", "energy_meV_per_magnetic_atom": 0}, {"order": "spins opposed in none of the Fe1–Fe1 pairs at 3.19 Å, half of the Fe1–Fe2 pairs at 3.22 Å, all of the Fe2–Fe2 pairs at 4.45 Å and all at 4.54 Å", "energy_meV_per_magnetic_atom": 22}, {"order": "spins opposed in none of the Fe1–Fe1 pairs at 3.19 Å, none of the Fe1–Fe2 pairs at 3.22 Å, all of the Fe2–Fe2 pairs at 4.45 Å and none at 4.54 Å", "energy_meV_per_magnetic_atom": 24}, {"order": "spins opposed in all of the Fe1–Fe1 pairs at 3.19 Å, none of the Fe1–Fe2 pairs at 3.22 Å, none of the Fe2–Fe2 pairs at 4.45 Å and none at 4.54 Å", "energy_meV_per_magnetic_atom": 29}]}, "ground_state": {"method": "r²SCAN", "program": "dft", "energy_above_hull_meV_per_atom": 88}, "notes_on_the_results": {"notes": ["By their coarse meshes of k-points, the list's energies can be several meV off.", "The opposed moments on Hf are too small to count in the order's name, and over 0.5 μB they would make it ferrimagnetic.", "This is the lowest state found from 23 collinear starts. The list's distances and energies, per Fe, are from rougher runs with fewer k-points, on the structure relaxed from parallel spins. With the two compared states relaxed and with the full k-points, the best other state lies 16.3 meV per Fe higher. The list leaves out further states, from +30 up."]}}